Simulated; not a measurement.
{"formula": "Cs2NaAcI6", "space_group": "Fm-3m", "property": "band gap", "method": {"name": "HSE06, without phonons or spin–orbit coupling, but for the values that name the coupling", "program": "dft"}, "notes": ["The change that spin–orbit coupling makes to the gap is from HSE06 made self-consistent with it."], "structure": {"cell": {"a": 12.528}, "sites": [["Cs", "8c", 0.25, 0.25, 0.25], ["Na", "4a", 0, 0, 0], ["Ac", "4b", 0.5, 0.5, 0.5], ["I", "24e", 0.244, 0, 0]], "relaxed_in": "r²SCAN+rVV10", "starting_structure": "a guess, made by putting other elements into another crystal's structure, and relaxing or resizing it with learned potentials"}, "values": {"band_gap_eV": 4.65, "gap_type": "direct", "valence_top_at": "Γ", "conduction_bottom_at": "Γ", "least_direct_gap_eV": 4.65, "band_gap_with_spin_orbit_eV": 4.39, "least_direct_gap_with_spin_orbit_eV": 4.39}, "ground_state": {"method": "r²SCAN+rVV10", "program": "dft", "energy_above_hull_meV_per_atom": 69, "band_gap_eV": 4.15, "band_gap_with_spin_orbit_eV": 3.9, "magnetic_order": "none"}, "notes_on_the_results": {"on_the_method": {"known_error": "In our tests on ten ionic halides to which it gave 4 to 6 eV, HSE06 was 1.1 to 2.6 eV narrower than the measured band gap."}}, "run_times": {"this_property": ["HSE06 single point with band energies (10 atoms, 16 k-points, bands at 2 k-points): 22 s on 32 vCPUs (Intel Xeon).", "HSE06 single point (10 atoms, 2×2×2 k-mesh): 9 s on 16 vCPUs (Intel Xeon).", "HSE06+SOC single point (10 atoms, 2×2×2 k-mesh): 2.4 min on 32 vCPUs (Intel Xeon).", "Together these used 91 vCPU-minutes."]}}